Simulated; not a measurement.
{"formula": "Rb2Au2UTe4", "space_group": "C2/m", "property": "Bader charges", "method": {"name": "r²SCAN+rVV10, with Bader's analysis of the density", "program": "our DFT code", "known_error": "In our tests on over 100 crystals, our DFT code's and VASP's mean charges of an element differed by 0.01 e in the median, and by about 0.3 e at most, in perchlorates, where our DFT code's match a calculation with all the electrons."}, "notes": ["Sites are numbered by element in the order of the structure's list, and are given only where an element's atoms differ by 0.05 e or more.", "A Bader charge is not an oxidation state: in a salt it's usually smaller, and in an alloy it also counts how the atoms share the space.", "Our own script averages the atoms' charges, and gives any maximum of the density on a bond between two like atoms of a non-metal or metalloid to those atoms.", "Electrons between the atoms, as in an electride, count as an atom's unless the density has a maximum there.", "The values leave out spin–orbit coupling.", "The remaining notes are on the crystal's structure and ground state.", "A partly filled 5f shell has several states in r²SCAN, and a calculation can end in one that is up to 0.1 eV per atom above the lowest, with another gap and another ranking of the magnetic orders. In our tests, r²SCAN's volumes for metals with moments on uranium ran from 4% too small to 7% too large.", "DFT can miss strong correlation in the 5f bands of uranium, so the real states at the Fermi level may be quite different.", "r²SCAN+rVV10 can give a metal moments that are too large, or that the real one lacks, and can choose the wrong order."], "caution": "The crystal's structure or ground state is in some doubt; see the notes after the results.", "structure": {"cell": {"a": 17.645, "b": 4.586, "c": 8.152, "beta": 111.48}, "sites": [["Rb", "4i", 0.1413, 0, 0.5925], ["Au", "4i", 0.3676, 0, 0.7809], ["U", "2a", 0, 0, 0], ["Te", "4i", 0.1939, 0, 0.1506], ["Te", "4i", 0.4829, 0, 0.2434]], "relaxed_in": "r²SCAN+rVV10", "starting_structure": "a calculated one from the Alexandria database"}, "values": {"mean_charges_e": {"Rb": 0.8, "Au": -0.49, "U": 1.76, "Te": -0.59}, "charges_of_unlike_sites_e": {"Te1": -0.44, "Te2": -0.75}, "mean_basin_volumes_Å3": {"Rb": 28.9, "Au": 28.8, "U": 21.9, "Te": 42.4}}, "ground_state": {"method": "r²SCAN+rVV10", "program": "our DFT code", "energy_above_hull_meV_per_atom": 27, "magnetic_order": "antiferromagnetic"}, "notes_on_the_results": {"notes": ["The remaining notes are on the crystal's structure and ground state.", "The ground state's moments on uranium are the spins alone, without the orbital moments that spin–orbit coupling brings. The real moments on uranium, and their order, may be quite different, and in many such metals they vanish."]}, "run_times": {"this_property": ["Our DFT code, r²SCAN+rVV10 single point with Bader charges (18 atoms, 216 k-points, spin-polarised): 8.8 min on 16 vCPUs (Intel Xeon)."]}}